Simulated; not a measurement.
{"formula": "Y3Ni4Ge4", "space_group": "Immm", "property": "relaxed structure and formation energy", "method": {"name": "r²SCAN", "program": "dft", "known_error": "On alloys and other crystals with few anions or none in our tests, it missed measured formation enthalpies by 0.05 eV per atom and volumes by 1.5% on average. Its competing phases and elements may have used any of our builds. Put on one zero, their energies agreed within 0.13 meV per atom in nine of ten, but about one magnetic run in fifty ended in another state."}, "notes": ["A learned potential took the relaxation's first steps, and DFT finished it. No distortion of lower symmetry was looked for, except any that an order of spins or orbitals brings, so the crystal may be unstable against one.", "The hull is built from a list of measured and predicted phases of these elements, in the same method. Most of those were relaxed by a learned potential and then loosely by DFT, which in a few left the potential's cell as it was.", "In our tests the cohesive energies of 22 transition metals missed by 0.4 eV per atom on average, and a compound carries its elements' errors in proportion.", "The states at the Fermi level are averaged over about 0.1 eV.", "A label such as Y1 counts that element's sites, in the structure's order.", "The formation energy is relative to hcp Y (ferromagnetic in r²SCAN, unlike the real metal; the moments lower that metal by about 40 meV per Y atom), ferromagnetic fcc Ni and diamond Ge."], "values": {"formation_energy_eV_per_atom": -0.753, "energy_above_hull_meV_per_atom": 26, "cohesive_energy_eV_per_atom": 4.98, "band_gap_eV": 0.0, "states_at_fermi_level_per_eV_per_atom": 0.53, "unenhanced_sommerfeld_coefficient_mJ_per_K2_per_mol_of_atoms": 1.26, "density_g_per_cm3": 7.18, "volume_Å3_per_atom": 16.66, "magnetic_order": "none", "dimensions_of_bonding": 3, "is_polar": false, "nearest_neighbours_Å": {"Ni–Ge": 2.47, "Y–Ge": 2.89}, "neighbours": {"Y1": "6 Ge (4 at 2.89 and 2 at 2.93 Å) [octahedron]", "Y2": "6 Ge (2 at 2.89 and 4 at 2.97 Å), 6 Ni (2 at 2.90 and 4 at 2.96 Å) and 1 Y at 3.49 Å [2 more Ge at 3.55 Å]", "Ni": "4 Ge (3 at 2.47 and 1 at 2.52 Å), 3 Ni (1 at 2.61 and 2 at 2.90 Å) and 3 Y (1 at 2.90 and 2 at 2.96 Å)", "Ge1": "2 Ni at 2.52 Å, 1 Ge at 2.58 Å and 6 Y (2 at 2.89 and 4 at 2.97 Å)", "Ge2": "6 Ni at 2.47 Å and 3 Y (2 at 2.89 and 1 at 2.93 Å)"}, "lowest_mixture_of_other_formulas": [{"formula": "YNiGe", "space_group": "Pnma", "share_of_atoms": 0.545, "formation_energy_eV_per_atom": -0.831, "structure_is_from": "the Materials Project"}, {"formula": "YNi2Ge2", "space_group": "I4/mmm", "share_of_atoms": 0.455, "formation_energy_eV_per_atom": -0.717, "structure_is_from": "the Materials Project"}], "energy_above_that_mixture_meV_per_atom": 26}, "structure": {"cell": {"a": 4.069, "b": 6.687, "c": 13.469}, "sites": [["Y", "2a", 0, 0, 0], ["Y", "4j", 0.5, 0, 0.3705], ["Ni", "8l", 0, 0.3051, 0.3215], ["Ge", "4h", 0, 0.1932, 0.5], ["Ge", "4i", 0, 0, 0.2176]], "relaxed_in": "r²SCAN", "before_relaxation": {"source": "a calculated one from the Alexandria database", "space_group": "Immm", "cell": {"a": 4.096, "b": 6.741, "c": 13.548}, "sites": [["Y", "2a", 0, 0, 0], ["Y", "4j", 0.5, 0, 0.3711], ["Ni", "8l", 0, 0.3052, 0.3225], ["Ge", "4h", 0, 0.1943, 0.5], ["Ge", "4i", 0, 0, 0.2176]]}}, "notes_on_the_results": {"notes": ["Another structure of this formula, one built by analogy with a form of Pr₃Ni₄Ge₄, in space group Immm too but with its atoms arranged differently, lies 19 meV per atom below the crystal. That structure has a formation energy of −0.772 eV per atom and 17.4 Å³ per atom, and is listed with 11 atoms in its primitive cell. On its own mesh of k-points, that structure's gap is zero in r²SCAN.", "No lower state came from starting with parallel or opposed spins."]}, "run_times": {"relaxation_and_ground_state": ["The learned potential PET-OMat, first guess at the structure, which DFT may not use (11 atoms): 8 s on 4 vCPUs (Intel Xeon).", "r²SCAN single point, 8 runs (11 atoms): from 12 s (192 k-points, light settings) to 31 s (192 k-points, spin-polarised, light settings) on 4 vCPUs (AMD EPYC), summing to 3.1 min.", "r²SCAN single point, 3 runs (spin-polarised, light settings): from 11 s (11 atoms, 192 k-points) to 21 s (22 atoms, 96 k-points) on 16 vCPUs (AMD EPYC), summing to 49 s.", "r²SCAN relaxation (11 atoms, 192 k-points, 5 steps): 11 s on 16 vCPUs (AMD EPYC).", "r²SCAN single point with band energies (11 atoms, 240 k-points, bands at 210 k-points): 15 s on 16 vCPUs (AMD EPYC).", "Together these used 33 vCPU-minutes."]}}